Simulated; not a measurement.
{"formula": "C17H12Cl2N2O2Pb", "space_group": "P-1", "property": "refractive index and optical absorption", "method": {"name": "r²SCAN+rVV10 by independent particles, moved to HSE06's gap, without excitons, local fields, phonons or spin–orbit coupling", "program": "dft", "known_error": "In our tests on 54 crystals with direct gaps over 1.2 eV, it missed the refractive index measured below the gap by 3% on average, while Abbe numbers were about a quarter too high, and absorption near the edge was often only half the measured."}, "notes": ["Local fields would lower the index and the absorption most for light polarised perpendicular to its chains. If p, d or f levels of Pb form a band edge, spin–orbit coupling mixes them, which can brighten a weak or forbidden transition, though not one that parity forbids, and can shrink the spread between polarisations.", "The onsets share the error of HSE06's gap. In our tests on 150 semiconductors to which it gave 1 to 4 eV, HSE06 missed the measured gap by 0.3 eV on average, and was up to about 1 eV too narrow in ionic ones.", "In our tests on five halides of Tl or Pb, HSE06's gap with the coupling was 0.4 to 1.0 eV narrower than the measured one.", "Coordinates of k are in the reciprocal axes of the conventional cell.", "The remaining notes are on the crystal's structure and ground state.", "The gap in r²SCAN+rVV10 is typically 20 to 30% too narrow, by our tests."], "structure": {"cell": {"a": 8.143, "b": 9.481, "c": 10.772, "alpha": 96.2, "beta": 90.82, "gamma": 93.34}, "sites": [["N", "2i", 0.0831, 0.2263, 0.3364], ["N", "2i", 0.2801, 0.1698, 0.5304], ["H", "2i", 0.0235, 0.63, 0.7643], ["H", "2i", 0.0605, 0.8701, 0.272], ["H", "2i", 0.1051, 0.0702, 0.9058], ["H", "2i", 0.1496, 0.8135, 0.9263], ["H", "2i", 0.1373, 0.4594, 0.0411], ["H", "2i", 0.1663, 0.8306, 0.4247], ["H", "2i", 0.2346, 0.6647, 0.1917], ["H", "2i", 0.259, 0.4285, 0.8305], ["H", "2i", 0.3441, 0.7874, 0.602], ["H", "2i", 0.4532, 0.8362, 0.1295], ["H", "2i", 0.4262, 0.2396, 0.684], ["H", "2i", 0.4764, 0.992, 0.7363], ["Pb", "2i", 0.2501, 0.4168, 0.4774], ["C", "2i", 0.0069, 0.7422, 0.7603], ["C", "2i", 0.0423, 0.9803, 0.2613], ["C", "2i", 0.0515, 0.9863, 0.8385], ["C", "2i", 0.0769, 0.8448, 0.8501], ["C", "2i", 0.1086, 0.0896, 0.3482], ["C", "2i", 0.2083, 0.0592, 0.4566], ["C", "2i", 0.2318, 0.5354, 1.015], ["C", "2i", 0.2274, 0.9199, 0.4817], ["C", "2i", 0.2862, 0.6506, 0.0993], ["C", "2i", 0.3004, 0.5172, 0.8977], ["C", "2i", 0.3246, 0.8948, 0.5824], ["C", "2i", 0.3722, 0.1454, 0.6287], ["C", "2i", 0.4085, 0.7462, 0.0653], ["C", "2i", 0.3989, 0.0093, 0.6574], ["C", "2i", 0.4233, 0.6124, 0.8604], ["C", "2i", 0.4766, 0.7273, 0.9475], ["C", "2i", 0.5127, 0.4158, 0.2697], ["O", "2i", 0.4344, 0.3155, 0.3157], ["O", "2i", 0.4573, 0.462, 0.6727], ["Cl", "2i", 0.0132, 0.6086, 0.3505], ["Cl", "2i", 0.3646, 0.1496, 0.0802]], "relaxed_in": "r²SCAN+rVV10", "starting_structure": "a measured one from the Crystallography Open Database"}, "values": {"refractive_index_at_long_wavelengths": 1.85, "electronic_permittivity": 3.41, "refractive_index_at_589_nm": 1.91, "refractive_index_at_589_nm_by_polarisation": {"at 26° from a": 1.76, "at 19° from b": 1.94, "at 32° from c": 2.01}, "birefringence_at_long_wavelengths": 0.216, "birefringence_at_589_nm": 0.251, "abbe_number": 19, "onset_of_direct_absorption_at_1_per_μm_eV": 3.96, "onset_above_band_gap_eV": 0.43, "onset_of_direct_absorption_at_10_per_μm_eV": 4.18, "direct_absorption_at_589_nm_per_μm": 0, "efficiency_of_an_ideal_solar_cell_0.5_μm_thick_by_direct_absorption_percent": 0.4}, "ground_state": {"method": "r²SCAN+rVV10", "program": "dft", "energy_above_hull_meV_per_atom": 235, "magnetic_order": "none"}, "notes_on_the_results": {"notes": ["Every transition is moved up by 0.87 eV, which makes the least direct gap 3.57 eV, as in HSE06. The band gap in HSE06 is 3.54 eV, and without phonons nothing is absorbed between the two.", "The transition across r²SCAN+rVV10's least direct gap, at the zone-boundary point k = (0.5, 0, 0), is forbidden or nearly so: its Kane energy 2|p|²/m is under 0.01 eV. The first transition at that point whose mean Kane energy is 1 eV or more lies 0.78 eV higher.", "Direct absorption that is under 1 per μm, but can still matter in a thick piece, begins at the least direct gap of 3.57 eV.", "Some polarisation reaches 1 per μm at 3.60 eV, and at 4.35 eV all of them do, a spread of 0.75 eV. The first polarisation lies at 43° from a and the last at 26° from b, 60° apart. In between, the strongest absorption falls back to 1.0 per μm, at 3.64 eV.", "Up to 11 eV, the mean ε₂, smoothed by 0.1 eV, has peaks of 2.6 at 4.3 eV, 4.3 at 5.8 eV and 3.9 at 6.4 eV."]}, "run_times": {"this_property": ["HSE06 single point with band energies (72 atoms, 12 k-points, bands at 6 k-points): 43 s on 32 vCPUs (AMD EPYC).", "r²SCAN+rVV10 single point with independent-particle optics (72 atoms, 24 k-points, 319 bands, k·p interpolation between the k-points): 80 s on 16 vCPUs (AMD EPYC).", "r²SCAN+rVV10 single point with independent-particle optics (72 atoms, 24 k-points, 1 k-point for the optics, 105 empty bands): 66 s on 16 vCPUs (AMD EPYC).", "Together these used 62 vCPU-minutes."]}}